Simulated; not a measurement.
{"formula": "La2SiO4(CN2)", "space_group": "P2_1/c", "property": "electric field gradients and quadrupole couplings", "method": {"name": "r²SCAN", "program": "dft", "known_error": "In our tests on 74 crystals, 83 quadrupole couplings of various elements lay typically 10% from the measured ones, and within 25% four times in five, though small ones can be far off."}, "notes": ["The gradients are for atoms at rest. Vzz is the tensor's principal value of largest size. A coupling is the size of eQVzz/h, for the isotope's tabulated quadrupole moment Q (Stone, IAEA, INDC(NDS)-0833, 2021). A site's number counts its element's sites in the structure's order.", "The remaining notes are on the crystal's structure and ground state.", "The gap in r²SCAN is typically 20 to 30% too narrow, by our tests."], "caution": "Some of these results are doubtful; see the notes after them.", "values": {"sites": {"La1": {"Vzz_1e21_V_per_m2": -11.4, "asymmetry": 0.58, "isotope": "139La", "quadrupole_coupling_size_MHz": 56.7, "highest_NQR_line_MHz": 11.7}, "La2": {"Vzz_1e21_V_per_m2": -12.4, "asymmetry": 0.34, "isotope": "139La", "quadrupole_coupling_size_MHz": 61.5, "highest_NQR_line_MHz": 13.0}, "Si": {"Vzz_1e21_V_per_m2": -1.54, "asymmetry": 0.68}, "C": {"Vzz_1e21_V_per_m2": -4.18, "asymmetry": 0.04}, "O1": {"Vzz_1e21_V_per_m2": 3.59, "asymmetry": 0.33, "isotope": "17O", "quadrupole_coupling_size_MHz": 2.22, "highest_NQR_line_MHz": 0.654}, "O2": {"Vzz_1e21_V_per_m2": 2.33, "asymmetry": 0.96, "isotope": "17O", "quadrupole_coupling_size_MHz": 1.44, "highest_NQR_line_MHz": 0.384}, "O3": {"Vzz_1e21_V_per_m2": 2.09, "asymmetry": 0.54, "isotope": "17O", "quadrupole_coupling_size_MHz": 1.3, "highest_NQR_line_MHz": 0.37}, "O4": {"Vzz_1e21_V_per_m2": 3.08, "asymmetry": 0.25, "isotope": "17O", "quadrupole_coupling_size_MHz": 1.9, "highest_NQR_line_MHz": 0.564}, "N1": {"Vzz_1e21_V_per_m2": 0.96, "asymmetry": 0.97, "isotope": "14N", "quadrupole_coupling_size_MHz": 0.475, "highest_NQR_line_MHz": 0.472}, "N2": {"Vzz_1e21_V_per_m2": 1.22, "asymmetry": 0.25, "Vzz_axis": "towards a neighbouring C", "isotope": "14N", "quadrupole_coupling_size_MHz": 0.602, "highest_NQR_line_MHz": 0.49}}}, "structure": {"cell": {"a": 6.521, "b": 12.83, "c": 6.663, "beta": 105.29}, "sites": [["La", "4e", 0.0296, 0.1455, 0.3288], ["La", "4e", 0.4128, 0.5987, 0.7188], ["Si", "4e", 0.0919, 0.0994, 0.811], ["C", "4e", 0.4736, 0.6524, 0.2337], ["O", "4e", 0.0246, 0.6656, 0.5425], ["O", "4e", 0.1062, 0.5517, 0.8704], ["O", "4e", 0.222, 0.18, 0.7022], ["O", "4e", 0.2536, 0.007, 0.9122], ["N", "4e", 0.3708, 0.7048, 0.3266], ["N", "4e", 0.4261, 0.0982, 0.3593]], "relaxed_in": "r²SCAN", "starting_structure": "a calculated one from the Materials Project"}, "ground_state": {"method": "r²SCAN", "program": "dft", "energy_above_hull_meV_per_atom": 0, "magnetic_order": "none"}, "notes_on_the_results": {"notes": ["By Löwdin's projections, N1's p orbital along the axis of Vzz holds 1.34 electrons, and the two across it 1.37 each on average; N2's p orbital along the axis of Vzz holds 1.32 electrons, and the two across it 1.39 each on average. These counts move charge from anions to cations, so they compare only between sites with like neighbours, and to about 0.03 electron. In our tests an imbalance of under 0.2 electron followed the gradient poorly.", "Where the asymmetry is near 1, Vzz's sign and axis say little."]}, "run_times": {"this_property": ["r²SCAN single point with electric field gradients (40 atoms, 80 k-points): 22 s on 16 vCPUs (AMD EPYC).", "r²SCAN single point (40 atoms, 80 k-points): 40 s on 16 vCPUs (Intel Xeon).", "Together these used 17 vCPU-minutes."]}}